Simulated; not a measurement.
{"formula": "Y2Pd5Ag", "space_group": "I4/mmm", "property": "relaxed structure and formation energy", "method": {"name": "r²SCAN", "program": "dft", "known_error": "On alloys and other crystals with few anions or none in our tests, it missed measured formation enthalpies by 0.05 eV per atom and volumes by 1.5% on average. Its competing phases and elements may have used any of our builds. Put on one zero, their energies agreed within 0.13 meV per atom in nine of ten, but about one magnetic run in fifty ended in another state."}, "notes": ["A learned potential took the relaxation's first steps, and DFT finished it. No distortion of lower symmetry was looked for, except any that an order of spins or orbitals brings, so the crystal may be unstable against one.", "The hull is built from a list of measured and predicted phases of these elements, in the same method. Most of those were relaxed by a learned potential and then loosely by DFT, which in a few left the potential's cell as it was.", "In our tests the cohesive energies of 22 transition metals missed by 0.4 eV per atom on average, and a compound carries its elements' errors in proportion.", "The states at the Fermi level are averaged over about 0.1 eV.", "A label such as Pd1 counts that element's sites, in the structure's order.", "The formation energy is relative to hcp Y (ferromagnetic in r²SCAN, unlike the real metal; the moments lower that metal by about 40 meV per Y atom), fcc Pd (ferromagnetic in r²SCAN, unlike the real metal; the moments lower that metal by about 10 meV per Pd atom) and fcc Ag."], "values": {"formation_energy_eV_per_atom": -0.815, "energy_above_hull_meV_per_atom": 11, "cohesive_energy_eV_per_atom": 4.77, "band_gap_eV": 0.0, "states_at_fermi_level_per_eV_per_atom": 0.18, "unenhanced_sommerfeld_coefficient_mJ_per_K2_per_mol_of_atoms": 0.43, "density_g_per_cm3": 9.73, "volume_Å3_per_atom": 17.44, "magnetic_order": "none", "dimensions_of_bonding": 3, "is_polar": false, "nearest_neighbours_Å": {"Pd–Ag": 2.89, "Pd–Pd": 2.89, "Y–Pd": 2.89}, "neighbours": {"Y": "10 Pd (8 at 2.89 and 2 at 2.96 Å) and 2 Ag at 2.96 Å [cuboctahedron]", "Pd1": "8 Pd at 2.89 Å and 4 Y at 2.96 Å [cuboctahedron]", "Pd2": "4 Y at 2.89 Å, 6 Pd (2 at 2.89 and 4 at 2.96 Å) and 2 Ag at 2.89 Å [cuboctahedron]", "Ag": "8 Pd at 2.89 Å and 4 Y at 2.96 Å [cuboctahedron]"}, "shortest_distances_of_other_pairs_Å": {"Y–Y": 3.99}, "lowest_mixture_of_other_formulas": [{"formula": "YPd3", "space_group": "Pm-3m", "share_of_atoms": 0.625, "formation_energy_eV_per_atom": -0.883, "structure_is_from": "the Materials Project"}, {"formula": "Y3Pd5", "space_group": "Cmcm", "share_of_atoms": 0.25, "formation_energy_eV_per_atom": -0.93, "structure_is_from": "Alexandria"}, {"formula": "Ag", "share_of_atoms": 0.125}], "energy_above_that_mixture_meV_per_atom": -30}, "structure": {"cell": {"a": 5.912, "c": 7.987}, "sites": [["Y", "4c", 0, 0.5, 0], ["Pd", "2a", 0, 0, 0], ["Pd", "8f", 0.25, 0.25, 0.25], ["Ag", "2b", 0, 0, 0.5]], "relaxed_in": "r²SCAN", "before_relaxation": {"source": "a calculated one from the Alexandria database", "space_group": "I4/mmm", "cell": {"a": 5.968, "c": 8.068}, "sites": [["Y", "4c", 0, 0.5, 0], ["Pd", "2a", 0, 0, 0], ["Pd", "8f", 0.25, 0.25, 0.25], ["Ag", "2b", 0, 0, 0.5]]}}, "notes_on_the_results": {"notes": ["The crystal lies 11 meV per atom above another structure of this formula, one built by analogy with a form of Y₂Pd₅Au, in space group Pbam. That structure has a formation energy of −0.826 eV per atom and 17.5 Å³ per atom, and is listed with 16 atoms in its primitive cell. On its own mesh of k-points, that structure's gap is zero in r²SCAN.", "The relaxed crystal is itself among the listed phases, one from OQMD.", "No lower state came from starting with parallel spins."]}, "run_times": {"relaxation_and_ground_state": ["The learned potential PET-MAD, first guess at the structure, which DFT may not use (8 atoms): 15 s on 4 vCPUs (AMD EPYC).", "r²SCAN single point, 5 runs (8 atoms): from 7 s (6×6×6 k-mesh, light settings) to 15 s (9×9×9 k-mesh) on 4 vCPUs (AMD EPYC), summing to 50 s.", "r²SCAN relaxation (8 atoms, 7×7×7 k-mesh, 6 steps): 19 s on 4 vCPUs (AMD EPYC).", "r²SCAN single point with band energies (8 atoms, 7×7×7 k-mesh, bands at 150 k-points): 18 s on 4 vCPUs (AMD EPYC).", "Together these used 6.8 vCPU-minutes."]}}